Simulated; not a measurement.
{"material": "amorphous Al₆₈Y₃₂ oxide", "nominal_atomic_percent": {"Al": 27.2, "O": 60.0, "Y": 12.8}, "how_its_cells_were_made": "The learned potential PET-MAD-S 1.6 cooled 6 melts of about 100 atoms (starting temperature 3500 to 3900 K) at 76 to 85 K/ps, with its pressure corrected to DFT's, to 45% of their starting temperature, and then to 300 K in a few ps. VASP, in r²SCAN+rVV10 without spin, then relaxed each glass's atoms and volume at 0 K. Springs kept the hot anions from pairing. So fast a quench leaves more disorder than a real glass has, and the composition may really crystallise or unmix.", "cell": "Number 4 of 6. One cell's values scatter about the glass's.", "atoms_in_the_cell": {"Al": 28, "O": 60, "Y": 12}, "structure": {"method": "A learned potential's quench, last relaxed in r²SCAN+rVV10 by our DFT code.", "cubic_cell_side_angstrom": 10.682, "positions_angstrom": {"Al": [[9.98, 4.01, 0.28], [5.63, 8.38, 6.17], [0.55, 9.07, 5.21], [7.99, 8.57, 4.97], [4.19, 7.73, 3.15], [1.82, 0.27, 2.95], [0.71, 2.38, 9.33], [6.69, 6.59, 2.54], [2.85, 10.29, 5.83], [2.12, 5.56, 2.14], [8.17, 5.93, 10.28], [5.27, 3.83, 6.44], [10.49, 4.89, 5.41], [4.73, 0.52, 7.39], [9.62, 8.77, 10.34], [5.58, 6.14, 8.51], [3.14, 2.93, 1.15], [6.31, 0.91, 10.23], [9.32, 0.51, 9.17], [2.14, 0.43, 0.05], [8.03, 1.1, 4.1], [0.72, 4.86, 7.83], [10.17, 0.9, 1.41], [4.6, 4.64, 3.62], [3.3, 5.67, 10.05], [7.42, 5.38, 5.11], [0.41, 3.21, 2.92], [0.62, 6.36, 9.83]], "O": [[7.2, 9.16, 6.54], [8.64, 1.07, 2.36], [10.31, 6.36, 8.33], [9.63, 9.51, 8.54], [0.94, 6.51, 2.95], [10.37, 2.25, 0.27], [1.63, 3.12, 7.78], [1.77, 3.86, 1.95], [0.5, 1.49, 2.92], [7.29, 5.81, 8.67], [4.22, 4.62, 5.3], [2.19, 5.94, 8.67], [9.92, 1.94, 8.26], [4.95, 7.38, 7.46], [7.5, 10.07, 4.01], [2.94, 0.45, 7.44], [9.07, 5.37, 4.53], [6.23, 10.09, 0.53], [2.1, 6.32, 0.54], [7.17, 6.97, 5.74], [9.92, 4.13, 6.91], [4.28, 3.26, 2.61], [4.73, 4.66, 7.94], [7.48, 5.72, 1.29], [0.8, 0.52, 9.41], [6.97, 4.14, 6.25], [6.33, 5.19, 3.6], [5.99, 2.03, 0.87], [3.33, 8.84, 2.14], [4.58, 7.68, 4.82], [0.88, 10.59, 6.07], [8.93, 1.64, 5.43], [1.18, 5.64, 6.2], [2.11, 8.53, 6.13], [4.69, 9.94, 6.18], [1.01, 9.44, 3.58], [7.67, 1.27, 9.18], [0.58, 3.59, 4.58], [6.67, 2.17, 3.67], [3.67, 5.98, 2.89], [9.96, 5.88, 0.33], [3.08, 0.44, 4.25], [3.1, 1.1, 1.65], [9.23, 10.47, 0.19], [4.98, 2.18, 6.84], [0.47, 4.23, 9.62], [8.34, 4.03, 10.24], [0.99, 10.52, 1.27], [9.69, 3.96, 2.11], [2.88, 9.65, 10.08], [3.78, 4.1, 10.6], [2.32, 2.16, 10.32], [4.74, 6.66, 10.0], [9.69, 8.35, 1.5], [0.59, 8.15, 10.07], [7.89, 7.61, 3.32], [8.22, 7.73, 9.99], [4.97, 0.85, 9.1], [9.68, 8.34, 5.52], [5.6, 7.8, 2.08]], "Y": [[4.89, 1.17, 2.97], [8.18, 3.31, 8.06], [3.15, 6.49, 6.34], [0.18, 1.97, 6.16], [3.62, 2.78, 8.66], [7.4, 3.26, 1.83], [1.25, 8.36, 1.59], [7.85, 9.52, 1.9], [4.61, 8.7, 0.22], [1.37, 9.5, 8.31], [8.59, 7.68, 7.67], [9.54, 6.32, 2.52]]}}, "density": {"method": "The volume that VASP's r²SCAN+rVV10 gave after the learned potential's quench.", "known_error": "It was 4% from the measured density (root mean square) in 45 oxide glasses and dense films.", "g_per_cm3": 3.79}, "thermal_conductivity": {"method": "Calculated by the harmonic theory of Allen and Feldman, in r²SCAN+rVV10 without spin, by our plane-wave PAW DFT code. That relaxed the cell's atoms again at its volume, to 0.003 eV/Å, and found its force constants by perturbation theory, at 500 eV and Γ. They were interpolated to 4×4×4 wavevectors, with the long-ranged forces of the Born charges. A mode's diffusivity sums its couplings to the others by the heat flux, and we gave that sum's delta function a Gaussian's standard deviation of 1.3 meV, which is four spacings of the lower half of the modes. The modes have Bose–Einstein statistics, and the structure is frozen at every temperature. Anharmonicity, the long free paths of sound waves, any electrons' heat and a film's interfaces are left out.", "known_error": "It usually reads low, and it failed its check on films. For about 55 bulk oxide glasses at room temperature, it gave a median 0.8 of the measured value, and 0.65 to 1.1 for eight in ten. About a quarter of those were measured as diffusivities, which we multiplied by our own heat capacities. For 19 oxide and nitride films the median was 0.8 too, but that range was 0.5 to 1.6, and it predicted the changes between one laboratory's films no better than assuming none. In–Zn and In–Ga–Zn oxides read 0.45 to 0.75, and no oxide of Hf or Zr could be checked. Other temperatures are nearly unchecked, and the cold values can be much lower still, as Si₃N₄'s was at 100 K.", "at_300_k_w_per_m_k": 1.05, "along_x_y_and_z_at_300_k_w_per_m_k": [1.05, 1.08, 1.03], "by_temperature_w_per_m_k": {"100 K": 0.447, "150 K": 0.669, "200 K": 0.838, "250 K": 0.962, "300 K": 1.05, "400 K": 1.17, "500 K": 1.23, "600 K": 1.28}}, "dielectric_response": {"method": "Perturbation theory in r²SCAN+rVV10 by our DFT code, on a shifted 2×2×2 mesh, with the ions' part from the harmonic modes at Γ. One soft mode can dominate that part in a cell.", "known_error": "These weren't themselves checked against measurements. In 356 oxide cells both constants were a median 2% above those of a method in VASP, whose static constant erred by about 25% against measured oxides. That one was 1.6 to 1.8 times too high for five of nine films with much La or Zr, and only 0.4 to 0.6 of the four highest measured constants, those of Nb₂O₅, SrTa₂O₆, LaLuO₃ and a bismuth borate.", "electronic_dielectric_constant": 3.11, "static_dielectric_constant": 10.2, "mean_born_charges_e": {"Al": 2.72, "O": -1.99, "Y": 3.59}}, "run_times": ["r²SCAN+rVV10 relaxation, perturbation theory with a field and Allen–Feldman sums in our DFT code (100 atoms): 556 s on 16 vCPUs (Intel Xeon)."]}